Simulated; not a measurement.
{"material": "amorphous Ta₅₀Ti₄₂Nb₈ oxide", "nominal_atomic_percent": {"Nb": 2.43, "O": 69.6, "Ta": 15.2, "Ti": 12.77}, "how_its_cells_were_made": "The learned potential PET-MAD-S 1.6 cooled 6 melts of about 102 atoms (starting temperature 3800 to 4300 K) at 84 to 95 K/ps, with its pressure corrected to DFT's, to 45% of their starting temperature, and then to 300 K in a few ps. VASP, in r²SCAN+rVV10 without spin, then relaxed each glass's atoms and volume at 0 K. Springs kept the hot anions from pairing. So fast a quench leaves more disorder than a real glass has, and the composition may really crystallise or unmix.", "cell": "Number 5 of 6. One cell's values scatter about the glass's.", "atoms_in_the_cell": {"Nb": 2, "O": 71, "Ta": 16, "Ti": 13}, "structure": {"method": "A learned potential's quench, last relaxed in r²SCAN+rVV10 by our DFT code.", "cubic_cell_side_angstrom": 10.985, "positions_angstrom": {"Nb": [[0.88, 9.37, 9.09], [2.87, 4.0, 4.74]], "O": [[7.14, 5.01, 5.16], [2.79, 9.65, 10.06], [1.47, 2.8, 9.44], [2.72, 5.73, 3.59], [0.38, 0.56, 2.98], [3.04, 3.18, 6.46], [2.69, 6.88, 0.02], [6.13, 4.0, 7.53], [9.23, 8.01, 3.13], [7.97, 1.38, 9.9], [3.31, 7.88, 2.23], [9.28, 5.92, 1.84], [1.7, 2.02, 0.9], [5.0, 3.92, 4.87], [2.08, 7.56, 5.86], [10.78, 0.05, 10.13], [3.67, 1.1, 9.96], [2.17, 9.48, 3.99], [7.01, 4.86, 2.66], [7.59, 3.82, 0.52], [3.57, 3.77, 9.0], [1.72, 7.88, 8.44], [6.84, 7.62, 1.12], [5.53, 9.65, 9.25], [8.63, 10.8, 3.7], [4.52, 8.06, 4.3], [8.46, 5.42, 9.36], [10.17, 9.88, 5.72], [5.43, 3.03, 10.58], [4.58, 8.31, 7.22], [1.87, 5.38, 7.77], [4.81, 6.04, 1.96], [10.07, 9.62, 1.63], [2.61, 2.56, 3.71], [4.0, 0.49, 2.91], [10.6, 3.12, 3.12], [5.57, 2.88, 2.27], [5.7, 0.56, 0.62], [1.25, 4.66, 1.48], [2.06, 10.36, 1.55], [8.06, 9.79, 10.76], [6.17, 9.75, 2.86], [9.99, 8.99, 8.85], [1.78, 0.61, 5.37], [1.03, 4.34, 5.17], [3.82, 5.77, 5.87], [0.45, 2.52, 6.82], [7.63, 1.44, 1.99], [6.2, 1.47, 4.3], [3.64, 4.22, 0.84], [0.96, 7.25, 2.08], [4.79, 9.06, 0.68], [0.71, 8.8, 0.05], [6.88, 6.7, 6.93], [7.29, 7.8, 9.13], [6.72, 7.24, 3.62], [9.81, 6.67, 7.55], [9.72, 0.73, 7.75], [1.23, 10.66, 7.8], [10.15, 1.47, 4.99], [9.59, 5.22, 4.63], [10.27, 3.85, 10.97], [9.27, 3.97, 6.69], [7.61, 10.12, 8.05], [8.74, 7.28, 5.26], [9.9, 6.92, 10.76], [8.42, 2.88, 4.16], [10.03, 1.48, 1.26], [5.83, 5.55, 10.49], [4.63, 5.94, 8.13], [7.13, 9.22, 5.78]], "Ta": [[10.35, 3.41, 5.19], [5.37, 7.99, 2.48], [8.76, 9.24, 4.73], [2.7, 5.84, 1.62], [8.64, 5.74, 6.41], [0.25, 10.88, 1.02], [3.02, 6.89, 7.33], [8.89, 10.83, 9.17], [0.16, 0.6, 6.46], [8.31, 6.24, 3.47], [2.99, 2.7, 10.55], [2.18, 0.32, 3.57], [5.84, 0.58, 2.66], [5.71, 4.54, 1.08], [6.56, 3.34, 3.94], [6.4, 8.61, 7.46]], "Ti": [[5.27, 4.47, 9.06], [4.45, 10.48, 10.4], [0.26, 3.13, 1.4], [6.68, 8.71, 10.69], [2.8, 7.77, 4.18], [7.0, 1.99, 0.26], [9.35, 1.44, 3.09], [9.01, 5.03, 0.09], [9.1, 7.15, 9.15], [10.36, 7.74, 1.5], [2.5, 8.62, 0.65], [1.87, 3.59, 7.78], [5.54, 5.27, 6.34]]}}, "density": {"method": "The volume that VASP's r²SCAN+rVV10 gave after the learned potential's quench.", "known_error": "It was 4% from the measured density (root mean square) in 45 oxide glasses and dense films.", "g_per_cm3": 6.06}, "thermal_conductivity": {"method": "Calculated by the harmonic theory of Allen and Feldman, in r²SCAN+rVV10 without spin, by our plane-wave PAW DFT code. That relaxed the cell's atoms again at its volume, to 0.003 eV/Å, and found its force constants by perturbation theory, at 500 eV and Γ. They were interpolated to 4×4×4 wavevectors, with the long-ranged forces of the Born charges. A mode's diffusivity sums its couplings to the others by the heat flux, and we gave that sum's delta function a Gaussian's standard deviation of 1.2 meV, which is four spacings of the lower half of the modes. The modes have Bose–Einstein statistics, and the structure is frozen at every temperature. Anharmonicity, the long free paths of sound waves, any electrons' heat and a film's interfaces are left out.", "known_error": "It usually reads low, and it failed its check on films. For about 55 bulk oxide glasses at room temperature, it gave a median 0.8 of the measured value, and 0.65 to 1.1 for eight in ten. About a quarter of those were measured as diffusivities, which we multiplied by our own heat capacities. For 19 oxide and nitride films the median was 0.8 too, but that range was 0.5 to 1.6, and it predicted the changes between one laboratory's films no better than assuming none. In–Zn and In–Ga–Zn oxides read 0.45 to 0.75, and no oxide of Hf or Zr could be checked. Other temperatures are nearly unchecked, and the cold values can be much lower still, as Si₃N₄'s was at 100 K.", "at_300_k_w_per_m_k": 0.79, "along_x_y_and_z_at_300_k_w_per_m_k": [0.774, 0.842, 0.753], "by_temperature_w_per_m_k": {"100 K": 0.384, "150 K": 0.535, "200 K": 0.647, "250 K": 0.729, "300 K": 0.79, "400 K": 0.869, "500 K": 0.915, "600 K": 0.943}}, "dielectric_response": {"method": "Perturbation theory in r²SCAN+rVV10 by our DFT code, on a shifted 2×2×2 mesh, with the ions' part from the harmonic modes at Γ. One soft mode can dominate that part in a cell.", "known_error": "These weren't themselves checked against measurements. In 356 oxide cells both constants were a median 2% above those of a method in VASP, whose static constant erred by about 25% against measured oxides. That one was 1.6 to 1.8 times too high for five of nine films with much La or Zr, and only 0.4 to 0.6 of the four highest measured constants, those of Nb₂O₅, SrTa₂O₆, LaLuO₃ and a bismuth borate.", "electronic_dielectric_constant": 4.75, "static_dielectric_constant": 23.2, "mean_born_charges_e": {"Nb": 6.36, "O": -2.54, "Ta": 6.52, "Ti": 4.88}}, "run_times": ["r²SCAN+rVV10 relaxation, perturbation theory with a field and Allen–Feldman sums in our DFT code (102 atoms): 606 s on 16 vCPUs (AMD EPYC)."]}